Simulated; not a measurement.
{"formula": "SrV3(BO3)4", "space_group": "P1", "property": "dielectric response", "method": {"name": "PBEsol+U (U = 2.4 eV on V) perturbation theory, at 0 K, in its magnetic order", "program": "dft", "known_error": "In our tests of PBEsol on magnetic insulators, nearly all with a U, the electronic permittivity was typically 17% above the measured one (17 crystals, whose mean errors ran from 5 to 40%), and the static one typically 15% off, mostly too high, and at worst by about 43% (19, many measured at room temperature)."}, "notes": ["The indices and the reflectance, at normal incidence, hold well below the gap and above the vibrations, and the polarisability is by Clausius and Mossotti's relation. A single permittivity is a mean over directions, and the single index and the reflectance follow from the mean electronic permittivity. The principal indices are listed lowest first, and the birefringence is their spread.", "Tensors have x along a and y in the plane of a and b, and a Born tensor is that of the atom at its site's listed position, with a row for each direction of the field. An element's sites are numbered in the structure's order.", "The listed frequencies are harmonic, at Γ and transverse, with each degenerate set given once. Stability away from Γ wasn't calculated.", "The static permittivity is for a cell that keeps its shape, so it leaves out any part from a piezoelectric strain.", "The remaining notes are on the crystal's structure and ground state.", "In our tests on oxides, the gap in r²SCAN with a U missed measured ones by 0.5 eV on average, and was about as often too wide as too narrow.", "r²SCAN+U can choose the wrong magnetic order, or give one to a crystal that really has none.", "With a U, an order of the d orbitals can distort a crystal far more than it really does."], "caution": "Some of these results are doubtful; see the notes after them.", "structure": {"cell": {"a": 6.04, "b": 6.106, "c": 6.133, "alpha": 103.89, "beta": 104.14, "gamma": 103.39}, "sites": [["Sr", "1a", 0, 0, 0], ["V", "1a", 0.4442, 0.9957, 0.5535], ["V", "1a", 0.5565, 0.4377, 0.9946], ["V", "1a", 0.9946, 0.544, 0.443], ["B", "1a", 0.0586, 0.4969, 0.938], ["B", "1a", 0.5, 0.9352, 0.0574], ["B", "1a", 0.5017, 0.4968, 0.503], ["B", "1a", 0.9418, 0.0525, 0.4983], ["O", "1a", 0.0278, 0.6155, 0.7806], ["O", "1a", 0.0888, 0.9073, 0.494], ["O", "1a", 0.2336, 0.3874, 0.9733], ["O", "1a", 0.3524, 0.6342, 0.4968], ["O", "1a", 0.3898, 0.9741, 0.2243], ["O", "1a", 0.5, 0.0802, 0.9104], ["O", "1a", 0.5034, 0.3525, 0.6486], ["O", "1a", 0.6143, 0.7681, 0.0246], ["O", "1a", 0.649, 0.4967, 0.3612], ["O", "1a", 0.7759, 0.0187, 0.6116], ["O", "1a", 0.9058, 0.4814, 0.0757], ["O", "1a", 0.9709, 0.2189, 0.3859]], "relaxed_in": "r²SCAN+U (U = 1 eV on V)", "starting_structure": "a calculated one from the Alexandria database"}, "values": {"static_permittivity": 17.9, "electronic_permittivity": 8.09, "ionic_permittivity": 9.79, "refractive_index": 2.84, "principal_refractive_indices": [2.434, 2.76, 3.274], "birefringence": 0.84, "reflectance_below_the_gap": 0.23, "electronic_polarisability_Å3_per_formula_unit": 33.8, "static_permittivity_tensor": [[22.7, -1.3, -1.5], [-1.3, 13.8, 1.9], [-1.5, 1.9, 17.1]], "electronic_permittivity_tensor": [[8.66, -1.1, -1.32], [-1.1, 6.41, 0.89], [-1.32, 0.89, 9.19]], "born_charges_e": [{"site": "Sr", "mean": 2.66, "tensor": [[2.79, 0.07, 0.1], [-0.13, 2.7, -0.06], [0, -0.08, 2.48]]}, {"site": "V1", "mean": 3.32, "tensor": [[4.42, 1.11, 0.42], [0.26, 2.15, -0.26], [-0.23, -1.4, 3.38]]}, {"site": "V2", "mean": 5.33, "tensor": [[6.87, -0.05, 0.85], [-0.48, 4.85, 0.03], [0.14, 0.33, 4.26]]}, {"site": "V3", "mean": 3.32, "tensor": [[3.34, 0.08, -0.37], [0.47, 4.15, 0.71], [0.76, 0.27, 2.48]]}, {"site": "B1", "mean": 2.67, "tensor": [[4.87, -0.81, -0.62], [-0.09, 1.87, -0.63], [-0.59, -0.09, 1.28]]}, {"site": "B2", "mean": 3.02, "tensor": [[2.67, -1.01, -0.86], [-1.17, 3.75, -0.73], [-1.65, 0.02, 2.64]]}, {"site": "B3", "mean": 2.8, "tensor": [[3.41, -0.22, -1.48], [-0.75, 1.97, -0.44], [-1.2, -1.79, 3.02]]}, {"site": "B4", "mean": 2.63, "tensor": [[3.47, -0.19, -1.05], [-0.62, 2.52, -0.52], [-0.62, -0.97, 1.91]]}, {"site": "O1", "mean": -1.82, "tensor": [[-1.78, 0.51, 0.15], [0.15, -1.89, -0.14], [0.11, 0.37, -1.79]]}, {"site": "O2", "mean": -2.16, "tensor": [[-2.82, 0.6, -0.02], [-0.03, -2.47, -0.27], [-0.82, -0.14, -1.2]]}, {"site": "O3", "mean": -2.57, "tensor": [[-5.8, -0.28, -0.24], [0.53, -1.19, 0.01], [1.23, 0.15, -0.72]]}, {"site": "O4", "mean": -2.06, "tensor": [[-2.67, 0.59, 0.12], [-0.02, -2.39, -0.24], [-0.13, -0.13, -1.13]]}, {"site": "O5", "mean": -2.25, "tensor": [[-2.05, 0.06, 0.64], [0.15, -1.56, 0.46], [0.96, -0.02, -3.13]]}, {"site": "O6", "mean": -2.31, "tensor": [[-1.35, 0.31, 0.12], [0.29, -3.4, 0.68], [0.23, 0.57, -2.19]]}, {"site": "O7", "mean": -1.29, "tensor": [[-1.04, -0.99, 0.09], [0.1, -0.9, 0.74], [0.34, 2.57, -1.94]]}, {"site": "O8", "mean": -2.29, "tensor": [[-1.79, 1.18, 0.3], [0.65, -3.91, -0.44], [-0.05, -1.16, -1.17]]}, {"site": "O9", "mean": -2.51, "tensor": [[-3.2, -0.48, 1.58], [0.3, -0.89, 0.08], [0.06, 0.54, -3.44]]}, {"site": "O10", "mean": -2.21, "tensor": [[-4.22, -0.5, 0.03], [0.51, -1.07, 0.35], [1.34, 0.43, -1.34]]}, {"site": "O11", "mean": -2.21, "tensor": [[-3.69, -0.02, -0.18], [-0.39, -1.3, 0.51], [0.01, 0.13, -1.63]]}, {"site": "O12", "mean": -2.07, "tensor": [[-1.45, 0.06, 0.44], [0.26, -2.99, 0.15], [0.11, 0.39, -1.76]]}], "infrared_active_frequencies_cm-1": [78, 99, 103, 149, 158, 167, 174, 185, 195, 205, 226, 230, 233, 248, 260, 265, 271, 277, 291, 296, 307, 320, 334, 352, 375, 392, 395, 410, 413, 419, 437, 444, 473, 545, 556, 583, 592, 616, 625, 636, 645, 650, 679, 695, 696, 926, 944, 959, 987, 1084, 1101, 1129, 1177, 1226, 1287, 1298, 1322], "permittivity_that_each_adds": [0.59, 0.37, 0.36, 0.48, 0.09, 0.21, 0.14, 0.12, 0.01, 0.26, 0.03, 0.04, 0.05, 0.26, 0.14, 0.28, 0.66, 0.15, 0.04, 0.48, 0.34, 0.22, 0.04, 0.01, 0.1, 0.32, 0.47, 0.16, 0.1, 0.48, 0.4, 0.89, 0.01, 0.02, 0.01, 0.0, 0.0, 0.02, 0.19, 0.03, 0.05, 0.01, 0.01, 0.05, 0.01, 0.02, 0.03, 0.02, 0.01, 0.35, 0.09, 0.14, 0.15, 0.09, 0.03, 0.13, 0.04], "other_optical_frequencies_cm-1": [], "highest_polar_longitudinal_frequency_cm-1": 1357}, "ground_state": {"method": "r²SCAN+U", "program": "dft", "energy_above_hull_meV_per_atom": 43, "magnetic_order": "ferromagnetic"}, "notes_on_the_results": {"notes": ["In r²SCAN+U the gap is under 0.3 eV, so the crystal was relaxed again in PBEsol+U, with a U of 2.4 eV on V. These results are for that crystal, and the structure that is given is the one from which it began. The new cell is 0.4% smaller, and its gap on the k-mesh is 0.33 eV.", "The least direct gap is only 0.34 eV in PBEsol+U, whose gaps are usually too narrow, so the electronic permittivity and the figures that grow with it may be too large. In our tests r²SCAN's ε∞ was 7% above measurement in GaAs, but 29% in Cu₂O, whose band edge has d states.", "Of the 9.79 that the ions add to the mean permittivity, 0.89 comes from the vibration at 444 cm⁻¹ (kinetic energy 61% O and 36% V). The lowest vibration that adds 0.1 or more is at 78 cm⁻¹ (49% Sr, 37% O and 11% V), and adds 0.59. The polar vibrations' mean frequency, weighted by what each adds and taken over inverse squares, is 190 cm⁻¹.", "The lowest optical vibration's kinetic energy is 49% Sr, 37% O and 11% V, and the highest one's 71% B and 29% O.", "With so narrow a gap the electronic permittivity can be far off.", "A separate calculation in HSE06, on the structure that is given, gave a mean electronic permittivity of 4.70. HSE06 was usually the nearer to measurement in our tests on magnets, so this record's electronic permittivity and indices may be too high by more than its known error says. But with so narrow a gap HSE06's can be far off too.", "The remaining notes are on the crystal's structure and ground state.", "The crystal's relaxation began in space group R32 with 20 atoms in the primitive cell, and didn't keep that symmetry."]}, "run_times": {"this_property": ["PBEsol+U single point, 4 runs (20 atoms, spin-polarised): from 16 s (3×3×3 k-mesh, light settings) to 57 s (48 k-points) on 4 vCPUs (Intel Xeon), summing to 2.3 min.", "PBEsol+U single point (20 atoms, 6×6×6 k-mesh, spin-polarised): 55 s on 16 vCPUs (Intel Xeon).", "PBEsol+U search for the lowest filling of the orbitals, 2 runs (20 atoms, 18 k-points, spin-polarised, light settings): 30 s to 2.4 min each on 4 vCPUs (Intel Xeon).", "PBEsol+U relaxation, 2 runs (20 atoms, spin-polarised): 52 s (100 k-points, 15 steps) and 71 s (210 k-points, 2 steps) on 16 vCPUs.", "PBEsol+U single point with band energies, 2 runs (20 atoms, 210 k-points, spin-polarised): 18 s (bands at 45 k-points) and 32 s (bands at 366 k-points) on 16 vCPUs (AMD EPYC).", "PBEsol+U DFPT Γ-point phonons, permittivity and Born charges with their ground state (20 atoms, 210 k-points, 288-point k-mesh for the field's response in a reduced basis, spin-polarised): 1.9 h on 16 vCPUs (AMD EPYC).", "Together these used 32 vCPU-hours."]}}